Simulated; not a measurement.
{"formula": "Sc3RuAl3Sn2", "space_group": "P-62m", "property": "Mössbauer parameters", "of": {"nucleus": "119Sn"}, "method": {"name": "r²SCAN", "program": "dft", "known_error": "In our tests its isomer shifts missed 27 measured ones by 0.12 mm/s on average, and its splittings were typically a quarter off, and too large for tin(II)."}, "notes": ["The parameters are for atoms at rest. Velocities are for the γ ray of 23.87 keV. The splitting has the sign of eQVzz, for the excited level's tabulated quadrupole moment Q of −132 mb (Stone, IAEA, INDC(NDS)-0833, 2021).", "The isomer shift is against CaSnO₃ or SnO₂, from the density at the nucleus by a straight line that is fitted to the measured shifts of 27 sites. How well it ranks similar crystals hasn't been tested.", "Spin–orbit coupling is left out, which can move the gradients at and beside Sn. In our tests it moved some heavy elements' by next to nothing, and Bi's in Bi₂Se₃ by over half."], "values": {"sites": {"Sn": {"isomer_shift_mm_per_s": 1.73, "quadrupole_splitting_mm_per_s": 0.66, "Vzz_1e21_V_per_m2": -7.98, "asymmetry": 0, "Vzz_axis": "along c"}}}, "structure": {"cell": {"a": 6.974, "c": 4.185}, "sites": [["Sc", "3f", 0.3942, 0, 0], ["Ru", "1a", 0, 0, 0], ["Al", "3g", 0.7773, 0, 0.5], ["Sn", "2d", "1/3", "2/3", 0.5]], "relaxed_in": "r²SCAN", "starting_structure": "a calculated one from the Alexandria database"}, "ground_state": {"method": "r²SCAN", "program": "dft", "energy_above_hull_meV_per_atom": 33, "magnetic_order": "none"}, "notes_on_the_results": {"notes": ["By Löwdin's projections, Sn's valence shell holds 1.29 s and 3.28 p electrons, of which the p orbital along the axis of Vzz holds 1.22 electrons, and the two across it 1.03 each on average. These counts move charge from anions to cations, so they compare only between sites with like neighbours, and to about 0.03 electron. In our tests an imbalance of under 0.2 electron followed the gradient poorly. In a few test crystals an s electron was worth about +3.6 mm/s of shift, and a p electron −0.4."]}, "run_times": {"this_property": ["r²SCAN single point with electric field gradients (9 atoms, 2,880 k-points): 19 s on 16 vCPUs (AMD EPYC).", "r²SCAN single point with electric field gradients (9 atoms, 1,215 k-points): 26 s on 4 vCPUs (AMD EPYC).", "r²SCAN single point (9 atoms, 588 k-points): 24 s on 4 vCPUs (AMD EPYC).", "Together these used 8.4 vCPU-minutes."]}}